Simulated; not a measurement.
{"formula": "Yb(OH)3", "space_group": "R-3", "property": "refractive index and optical absorption", "method": {"name": "r²SCAN by independent particles, moved to HSE06's gap, without excitons, local fields, phonons or spin–orbit coupling", "program": "dft", "known_error": "We have no test on compounds of ytterbium, and in our tests on 54 other crystals with direct gaps over 1.2 eV, it missed the refractive index measured below the gap by 3% on average."}, "notes": ["Spin–orbit coupling, which is left out, splits a partly filled f shell, and may change the gap and this spectrum markedly.", "The onsets share the error of HSE06's gap. We have no test on such magnets, and in our tests on 44 magnetic insulators of 3d metals HSE06 missed the measured gap by 0.7 eV on average.", "Coordinates of k are in the reciprocal axes of the conventional cell.", "The remaining notes are on the crystal's structure and ground state.", "r²SCAN binds trivalent Yb too weakly, by about 0.6 eV for each Yb atom beyond its usual error, and divalent YbCl₂ by 0.4, in our tests against measurement. It also puts Yb's filled 4f levels too high, which narrows the gap of a compound of divalent Yb or closes it.", "Beside the open 4f shell of trivalent Ce, Eu or Yb, the gap in r²SCAN usually opens at the 4f levels, and was 4 to 8 times too narrow in our tests on five oxides.", "With spin–orbit coupling a gap in r²SCAN is usually too narrow, so it needn't be nearer the real one than the gap without.", "r²SCAN can choose the wrong magnetic order, or give one to a crystal that really has none."], "caution": "Some of these results are doubtful; see the notes after them.", "structure": {"cell": {"a": 11.577, "c": 7.13}, "sites": [["Yb", "3a", 0, 0, 0], ["Yb", "9e", 0.5, 0, 0], ["O", "18f", 0.0035, 0.1669, 0.1658], ["O", "18f", 0.0505, 0.2666, 0.6026], ["H", "18f", 0.0364, 0.7939, 0.9155], ["H", "18f", 0.092, 0.2274, 0.6814]], "relaxed_in": "r²SCAN", "starting_structure": "a guess, made by putting other elements into another crystal's structure, and relaxing or resizing it with learned potentials"}, "values": {"refractive_index_at_long_wavelengths": 1.59, "electronic_permittivity": 2.53, "refractive_index_at_589_nm": 1.6, "birefringence_at_long_wavelengths": 0.001, "birefringence_at_589_nm": 0.001, "abbe_number": 74, "onset_of_direct_absorption_at_1_per_μm_eV": 5.31, "onset_above_band_gap_eV": 0.09, "onset_of_direct_absorption_at_10_per_μm_eV": 5.43, "direct_absorption_at_589_nm_per_μm": 0, "efficiency_of_an_ideal_solar_cell_0.5_μm_thick_by_direct_absorption_percent": 0.0}, "ground_state": {"method": "r²SCAN", "program": "dft", "energy_above_hull_meV_per_atom": 0, "magnetic_order": "ferromagnetic", "kind_of_order_is_decided_in_this_method": false}, "notes_on_the_results": {"notes": ["The shift to HSE06's gap, of 4.38 eV, is probably set by d or f levels. It would then be false for the other transitions, and this spectrum far from the real one.", "Every transition is moved up by 4.38 eV, which makes the least direct gap 5.23 eV, as in HSE06. That is also its band gap, to within 0.02 eV.", "The transition across r²SCAN's least direct gap, at the zone-boundary point k = (0, 1, 0.5), is forbidden or nearly so: its Kane energy 2|p|²/m is under 0.01 eV. No transition at that point up to 3.0 eV higher has a mean Kane energy of 1 eV.", "The polarisations' onsets lie close together: their spread, from where one reaches 1 per μm to where all do, is 0.01 eV.", "Up to 12 eV, the mean ε₂, smoothed by 0.1 eV, has peaks of 0.94 at 5.5 eV, 0.37 at 6.2 eV and 0.44 at 7.6 eV.", "The shift exceeds the gap that it corrects, so the strength of the absorption near the edge is uncertain. Where that absorption is strong, the index is uncertain too, even at long wavelengths. In a magnet one shift for all transitions is crude, and those within an ion's own shell, which colour many such crystals, are missing. r²SCAN misplaces the f levels of Yb, so the transitions from or to them are unreliable.", "The remaining notes are on the crystal's structure and ground state.", "Learned potentials relaxed some other structures of this formula and put them higher, and DFT didn't calculate them, so one may still be lower.", "The magnetic order is undecided, since the lowest states are too close to rank with confidence.", "The gap depends on the order: in r²SCAN and on the same k-points, another state, with opposed spins and no net moment, has a gap that is 0.06 eV wider."]}, "run_times": {"this_property": ["HSE06 single point with band energies (28 atoms, 3×3×3 k-mesh, bands at 3 k-points, spin-polarised): 10 min on 16 vCPUs (Intel Xeon).", "r²SCAN single point with independent-particle optics, 2 runs (28 atoms, 162 k-points, spin-polarised): 4.5 min (1 k-point for the optics, 54 empty bands) and 9.2 min (88 empty bands, k·p interpolation between the k-points) on 16 vCPUs.", "Together these used 6.5 vCPU-hours."]}}